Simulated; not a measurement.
{"formula": "MnPd5Ge", "space_group": "P4/mmm", "property": "electric field gradients and quadrupole couplings", "method": {"name": "r²SCAN", "program": "our DFT code", "known_error": "In our tests on 74 crystals, none a known magnet or with a U, 83 quadrupole couplings lay typically 10% from the measured ones, but small ones can be far off, and in four salts with nearly degenerate d orbitals Fe's Mössbauer splittings were mostly 1.6 to 3 times too large."}, "notes": ["The gradients are for atoms at rest. Vzz is the tensor's principal value of largest size. A coupling is the size of eQVzz/h, for the isotope's tabulated quadrupole moment Q (Stone, IAEA, INDC(NDS)-0833, 2021). A site's number counts its element's sites in the structure's order.", "The remaining notes are on the crystal's structure and ground state.", "r²SCAN can give a metal moments that are too large, or that the real one lacks, and can choose the wrong order."], "caution": "Some of these results are doubtful; see the notes after them.", "values": {"sites": {"Mn": {"Vzz_1e21_V_per_m2": -0.4, "asymmetry": 0.0, "Vzz_axis": "along c", "isotope": "55Mn", "quadrupole_coupling_size_MHz": 3.18, "highest_NQR_line_MHz": 0.953}, "Pd1": {"Vzz_1e21_V_per_m2": -5.48, "asymmetry": 0.0, "isotope": "105Pd", "quadrupole_coupling_size_MHz": 87.4, "highest_NQR_line_MHz": 26.2}, "Pd2": {"Vzz_1e21_V_per_m2": 2.44, "asymmetry": 0.49, "isotope": "105Pd", "quadrupole_coupling_size_MHz": 39.0, "highest_NQR_line_MHz": 11.2}, "Ge": {"Vzz_1e21_V_per_m2": -0.46, "asymmetry": 0.0, "isotope": "73Ge", "quadrupole_coupling_size_MHz": 2.19, "highest_NQR_line_MHz": 0.365}}}, "structure": {"cell": {"a": 3.972, "c": 6.875}, "sites": [["Mn", "1a", 0, 0, 0], ["Pd", "1c", 0.5, 0.5, 0], ["Pd", "4i", 0, 0.5, 0.2826], ["Ge", "1d", 0.5, 0.5, 0.5]], "relaxed_in": "r²SCAN", "starting_structure": "a calculated one from the Alexandria database"}, "ground_state": {"method": "r²SCAN", "program": "our DFT code", "energy_above_hull_meV_per_atom": 3, "magnetic_order": "antiferromagnetic"}, "notes_on_the_results": {"notes": ["By Löwdin's projections, Mn's d orbitals hold 5.40 electrons, and dxy + dx²−y² − (dxz + dyz)/2 − dz² is −0.02, with z along the axis of Vzz. These counts move charge from anions to cations, so they compare only between sites with like neighbours, and to about 0.03 electron. A positive imbalance makes Vzz more positive, but uneven p orbitals, which aren't counted, often outweigh it.", "The gradient at Pd1 and Pd2 is what is left of large parts that cancel. In our repeats of gradients over 0.3 × 10²¹ V/m² that passed our other checks, our DFT code's and VASP's sizes differed by over a quarter at 3 of 36 sites of Pd and 12 of 55 of Pt.", "At Pd1, Pd2 and Ge, a coarser mesh of k-points may change the gradient by up to a quarter, or by 0.04 × 10²¹ V/m² where it is small.", "The gradients are those of the magnetic state, whose order, uneven filling of the orbitals or slight distortion can give a site a gradient or an asymmetry that the structure's symmetry forbids. Where it makes a site's atoms differ, the largest is given. Vzz runs from +2.10 to +2.44 at Pd2 and from −0.46 to −0.15 at Ge. An NQR line leaves out the hyperfine field of that order, which would split it."]}, "run_times": {"this_property": ["Our DFT code, r²SCAN single point with electric field gradients, 2 runs (28 atoms, spin-polarised): 46 s (128 k-points) and 73 s (242 k-points) on 16 vCPUs (AMD EPYC).", "Our DFT code, r²SCAN single point (28 atoms, 200 k-points, spin-polarised): 69 s on 16 vCPUs (AMD EPYC).", "Together these used 50 vCPU-minutes."]}}